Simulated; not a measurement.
{"formula": "AgGa2Se4", "space_group": "I-4", "property": "band gap", "method": {"name": "HSE06, without phonons or spin–orbit coupling", "program": "dft", "known_error": "In our tests HSE06 left no gap in two magnets that are measured to have one of about 1 eV or more."}, "notes": ["The calculation keeps the crystal's symmetry, so it could miss a gap that needs orbitals or charges to order, or atoms to pair."], "caution": "Some of these results are doubtful; see the notes after them.", "structure": {"cell": {"a": 5.826, "c": 10.254}, "sites": [["Ag", "2a", 0, 0, 0], ["Ga", "2b", 0, 0, 0.5], ["Ga", "2c", 0, 0.5, 0.25], ["Se", "8g", 0.2282, 0.2436, 0.637]], "relaxed_in": "r²SCAN+rVV10", "starting_structure": "a calculated one from the Alexandria database"}, "values": {"band_gap_eV": 0.0, "sizes_of_the_largest_moments_within_atomic_spheres_μB": {"Ag": 0.14, "Se": 0.13}}, "ground_state": {"method": "r²SCAN+rVV10", "program": "dft", "energy_above_hull_meV_per_atom": 84, "band_gap_eV": 0.0, "magnetic_order": "ferromagnetic", "kind_of_order_is_decided_in_this_method": false}, "notes_on_the_results": {"notes": ["It isn't counted as a half-metal in HSE06: the majority spin has a gap of 2.69 eV, but the Fermi level lies at or beyond its lower edge.", "HSE06's run for the gap ends with other moments than the ground state's: the net moment per formula unit goes from 0.64 to 1.00 μB.", "The remaining notes are on the crystal's structure and ground state.", "The magnetic order is undecided, since no order with opposed spins was tried. DFT often gives a metal weak moments that the real one lacks, so this one's may not be real."]}, "run_times": {"this_property": ["HSE06 single point with band energies (7 atoms, 5×5×5 k-mesh, bands at 5 k-points, spin-polarised): 2.0 min on 16 vCPUs (Intel Xeon).", "PBEsol+U single point (7 atoms, 16 k-points, spin-polarised): 7 s on 4 vCPUs (Intel Xeon).", "HSE06 single point (7 atoms, 5×5×5 k-mesh, spin-polarised): 77 s on 16 vCPUs (Intel Xeon).", "Together these used 54 vCPU-minutes."]}}